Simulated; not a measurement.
{"formula": "Rb2MnPdBr6", "space_group": "Fm-3m", "property": "Bader charges", "method": {"name": "r²SCAN+U+rVV10 (U = 1.7 eV on Mn), with Bader's analysis of the density", "program": "our DFT code", "known_error": "In our tests on over 100 crystals, our DFT code's and VASP's mean charges of an element differed by 0.01 e in the median, and by about 0.3 e at most, in perchlorates, where our DFT code's match a calculation with all the electrons."}, "notes": ["A Bader charge is not an oxidation state: in a salt it's usually smaller, and in an alloy it also counts how the atoms share the space.", "Our own script averages the atoms' charges, and gives any maximum of the density on a bond between two like atoms of a non-metal or metalloid to those atoms.", "The remaining notes are on the crystal's structure and ground state.", "r²SCAN+U+rVV10 can choose the wrong magnetic order, or give one to a crystal that really has none."], "caution": "The crystal's structure or ground state is in some doubt; see the notes after the results.", "values": {"mean_charges_e": {"Rb": 0.87, "Mn": 1.36, "Pd": 0.65, "Br": -0.63}, "mean_basin_volumes_Å3": {"Rb": 28.7, "Mn": 11.5, "Pd": 16.6, "Br": 34.5}}, "structure": {"cell": {"a": 10.535}, "sites": [["Rb", "8c", 0.25, 0.25, 0.25], ["Mn", "4a", 0, 0, 0], ["Pd", "4b", 0.5, 0.5, 0.5], ["Br", "24e", 0.2492, 0, 0]], "relaxed_in": "r²SCAN+U+rVV10 (U = 1.7 eV on Mn)", "starting_structure": "a calculated one from the Alexandria database"}, "ground_state": {"method": "r²SCAN+U+rVV10", "program": "our DFT code", "energy_above_hull_meV_per_atom": 46, "magnetic_order": "ferrimagnetic"}, "notes_on_the_results": {"notes": ["The remaining notes are on the crystal's structure and ground state.", "The crystal has moments on Pd, which has no U, and in our tests on such compounds so narrow a gap in r²SCAN+U+rVV10 was typically a seventh of HSE06's."]}, "run_times": {"this_property": ["Our DFT code, r²SCAN+U+rVV10 single point with Bader charges (10 atoms, 5×5×5 k-mesh, spin-polarised): 74 s on 4 vCPUs (Intel Xeon)."]}}